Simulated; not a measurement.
{"formula": "FeRh6Zn5", "space_group": "Immm", "property": "relaxed structure and formation energy", "method": {"name": "r²SCAN", "program": "dft", "known_error": "On magnetic metals in our tests, it missed measured formation enthalpies by 0.08 eV per atom and volumes by 2% on average. Its competing phases and elements may have used any of our builds. Put on one zero, their energies agreed within 0.13 meV per atom in nine of ten, but about one magnetic run in fifty ended in another state."}, "notes": ["A learned potential took the relaxation's first steps, and DFT finished it. No distortion of lower symmetry was looked for, except any that an order of spins or orbitals brings, so the crystal may be unstable against one.", "The hull is built from a list of measured and predicted phases of these elements, in the same method. Most of those were relaxed by a learned potential and then loosely by DFT, which in a few left the potential's cell as it was.", "In our tests the cohesive energies of 22 transition metals missed by 0.4 eV per atom on average, and a compound carries its elements' errors in proportion.", "The states at the Fermi level are averaged over about 0.1 eV.", "A label such as Rh1 counts that element's sites, in the structure's order.", "The formation energy is relative to ferromagnetic bcc Fe, fcc Rh and hcp Zn.", "Our list of phases has no other structure of this formula, so none was compared.", "r²SCAN puts the magnetic metals Cr, Fe and Co too low in energy beside many of their compounds, so one that has been made can seem unstable, most of all where that element is among its competing phases. In our tests, the formation energies of CoSb, Co₂P, Zr₂Co, HfCo₂, FeGe, FeSi and Cr₃Si lay about 0.1 to 0.2 eV per atom above measured ones, but those of Pt's alloys with Cr or Fe (CrPt₃, FePt, FePt₃ and Fe₃Pt) lay about as far below.", "r²SCAN can give a metal moments that are too large, or that the real one lacks, and can choose the wrong order."], "structure": {"cell": {"a": 4.22, "b": 5.959, "c": 12.671}, "sites": [["Fe", "2a", 0, 0, 0], ["Rh", "4h", 0, 0.2512, 0.5], ["Rh", "8l", 0, 0.2493, 0.1653], ["Zn", "2d", 0.5, 0, 0.5], ["Zn", "4i", 0, 0, 0.3325], ["Zn", "4j", 0.5, 0, 0.1665]], "relaxed_in": "r²SCAN", "before_relaxation": {"source": "a calculated one from the Alexandria database", "space_group": "Immm", "cell": {"a": 4.256, "b": 6.06, "c": 12.781}, "sites": [["Fe", "2a", 0, 0, 0], ["Rh", "4h", 0, 0.2524, 0.5], ["Rh", "8l", 0, 0.2486, 0.1649], ["Zn", "2d", 0.5, 0, 0.5], ["Zn", "4i", 0, 0, 0.3327], ["Zn", "4j", 0.5, 0, 0.1666]]}}, "values": {"formation_energy_eV_per_atom": -0.42, "energy_above_hull_meV_per_atom": 4, "cohesive_energy_eV_per_atom": 4.14, "band_gap_eV": 0.0, "states_at_fermi_level_per_eV_per_atom": 0.43, "unenhanced_sommerfeld_coefficient_mJ_per_K2_per_mol_of_atoms": 1.01, "density_g_per_cm3": 10.42, "volume_Å3_per_atom": 13.28, "magnetic_order": "antiferromagnetic", "kind_of_order_is_decided_in_this_method": true, "net_moment_μB_per_formula_unit": 0.0, "dimensions_of_bonding": 3, "is_polar": false, "nearest_neighbours_Å": {"Fe–Rh": 2.57, "Rh–Zn": 2.57}, "neighbours": {"Fe": "8 Rh (4 at 2.57 and 4 at 2.58 Å) and 6 Zn at 2.98 Å", "Rh1": "6 Zn (2 at 2.58, 2 at 2.59 and 2 at 2.60 Å), 2 Fe at 2.58 Å and 6 Rh (5 at 2.97 and 1 at 2.99 Å)", "Rh2": "1 Fe at 2.57 Å, 7 Zn at 2.57 to 2.60 Å and 6 Rh (3 at 2.97, 1 at 2.99 and 2 at 3.01 Å)", "Zn1": "8 Rh (4 at 2.57 and 4 at 2.59 Å), 2 Fe at 2.98 Å and 4 Zn at 2.99 Å", "Zn2": "8 Rh (6 at 2.59 and 2 at 2.60 Å) and 6 Zn (4 at 2.98 and 2 at 2.99 Å)", "Zn3": "8 Rh (6 at 2.58 and 2 at 2.60 Å), 4 Zn at 2.98 Å and 2 Fe at 2.98 Å"}, "lowest_mixture_of_other_formulas": [{"formula": "RhZn", "space_group": "Pm-3m", "share_of_atoms": 0.667, "formation_energy_eV_per_atom": -0.436, "structure_is_from": "the Materials Project"}, {"formula": "FeRh2Zn", "space_group": "Fm-3m", "share_of_atoms": 0.333, "formation_energy_eV_per_atom": -0.398, "structure_is_from": "the Materials Project"}], "energy_above_that_mixture_meV_per_atom": 4}, "run_times": {"relaxation_and_ground_state": ["The learned potential PET-OMat, first guess at the structure, which DFT may not use (12 atoms): 9 s on 4 vCPUs (AMD EPYC).", "r²SCAN single point, 2 runs (12 atoms): 16 s (72 k-points, spin-polarised) and 18 s (320 k-points, light settings) on 4 vCPUs (AMD EPYC).", "r²SCAN single point, 10 runs (spin-polarised): from 11 s (12 atoms, 320 k-points, light settings) to 55 s (24 atoms, 288 k-points) on 16 vCPUs (AMD EPYC), summing to 3.8 min.", "r²SCAN relaxation, 2 runs (spin-polarised): 20 s (12 atoms, 243 k-points, 6 steps) and 22 s (24 atoms, 144 k-points, 4 steps) on 16 vCPUs (AMD EPYC).", "r²SCAN single point with band energies (24 atoms, 288 k-points, bands at 232 k-points, spin-polarised): 1.7 min on 16 vCPUs (AMD EPYC).", "Together these used 1.7 vCPU-hours."]}}